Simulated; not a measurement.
{"material": "amorphous Al₂Be₂O₅ on monolayer MoS₂", "family": "amorphous insulators on monolayer channels", "design": {"channel": "MoS2", "host": "Al", "guest": "Be", "share": 0.5, "nitrogen": 0}, "what": "one cell of amorphous Al₂Be₂O₅", "formula": "Al30Be30O75", "method": "Quenched from the melt with the learned potential PET-MAD, which also gave the vibrations, and relaxed with its cell in r²SCAN (our DFT code). The gap with vibrations is from one snapshot, so its difference from the gap at rest is noisy. A gap is at Γ. It passes over one filled level for every 20 anions, and up to as many empty ones that are spread over fewer than ten atoms. The optical permittivity is from r²SCAN in VASP.", "check_against_measurements": {"summary": "This method failed its check, against 20 barriers for holes by photoemission on MoS₂ and WS₂ of one or more layers. A change of insulator was 1.31 eV off (root mean square), where 0.5 was allowed and predicting no change gives 1.28. The values were 1.0 eV off, and the worst, one each of TiO₂ and ZnO, 2.5 eV. Three changes of channel on silica were 0.95 eV off, against 0.57. Six conduction edges by internal photoemission were from 0.4 eV too low to 1.4 eV too high. These figures are from before hydrogen was tethered to the anions in the melt. The channel's gap, which the barrier for electrons subtracts, is unchecked, as are the density, the permittivity and the bonds.", "properties": {}}, "caveats": ["By our own rule, a cell is partly crystallised if its cations' strongest Bragg peak is over half a perfect crystal's. Glassy ones have 0.15 to 0.4 of it, and some lie between.", "The hybrid's gaps of these glasses can miss those of real films by about 2 eV either way. Silica's is 9.9 eV against a measured 8.9 (Afanas'ev and Stesmans, 2000)."], "quench_ps": 14.4, "partly_crystallised": false, "density_g_cm3": 2.542, "optical_permittivity_zz": 2.554, "gap_ev": {"r2scan": 4.833, "hse06": 5.958, "dielectric_dependent_pbe0": 8.127, "dielectric_dependent_pbe0_with_vibrations": 7.701}, "cations": {"Al": {"anions_around": 4.233, "median_bond_angstrom": 1.779}, "Be": {"anions_around": 3.433, "median_bond_angstrom": 1.593}}, "largest_force_left_ev_angstrom": 0.017, "structure_from_learned_potential": {"lattice_angstrom": [[11.434, 0.0, 0.0], [0.0, 11.434, 0.0], [0.0, 0.0, 11.434]], "sites_fractional": [["O", 0.8718, 0.7773, 0.358], ["O", 0.6954, 0.9578, 0.1798], ["Be", 0.2248, 0.9911, 0.8887], ["O", 0.7669, 0.5085, 0.3609], ["O", 0.1003, 0.3771, 0.1713], ["Be", 0.7347, 0.4514, 0.4829], ["O", 0.8718, 0.0669, 0.278], ["Al", 0.1423, 0.3499, 0.0242], ["Al", 0.6515, 0.2008, 0.7591], ["O", 0.2614, 0.9195, 0.2559], ["O", 0.3284, 0.7565, 0.1271], ["Al", 0.8853, 0.6479, 0.8503], ["Al", 0.0297, 0.9754, 0.5146], ["Be", 0.6819, 0.4728, 0.2641], ["O", 0.9676, 0.6015, 0.2284], ["O", 0.4762, 0.2428, 0.1402], ["Be", 0.2424, 0.9588, 0.388], ["Be", 0.0382, 0.0991, 0.0354], ["O", 0.3776, 0.4826, 0.1767], ["Al", 0.3516, 0.3282, 0.1683], ["O", 0.4282, 0.2941, 0.447], ["O", 0.6216, 0.5513, 0.1765], ["Be", 0.758, 0.395, 0.8781], ["O", 0.2079, 0.6088, 0.3282], ["Al", 0.2043, 0.7729, 0.0386], ["O", 0.5863, 0.5811, 0.7666], ["O", 0.433, 0.6734, 0.3103], ["O", 0.331, 0.0591, 0.4263], ["O", 0.968, 0.65, 0.7232], ["Al", 0.3779, 0.1078, 0.7393], ["O", 0.8811, 0.3013, 0.8561], ["O", 0.3639, 0.633, 0.7704], ["O", 0.9824, 0.8371, 0.5677], ["Al", 0.0682, 0.7295, 0.6404], ["O", 0.7117, 0.9518, 0.4069], ["O", 0.7153, 0.1282, 0.6387], ["Al", 0.7965, 0.0702, 0.141], ["Be", 0.6337, 0.8135, 0.4657], ["Al", 0.0986, 0.5181, 0.2541], ["Be", 0.0826, 0.2979, 0.4274], ["O", 0.1838, 0.8048, 0.7058], ["Be", 0.1313, 0.2682, 0.2446], ["O", 0.1709, 0.5795, 0.1147], ["Be", 0.8886, 0.541, 0.6266], ["Al", 0.3152, 0.624, 0.2165], ["O", 0.9193, 0.0849, 0.7455], ["Be", 0.9456, 0.7129, 0.1199], ["Al", 0.6968, 0.7682, 0.0275], ["Al", 0.1031, 0.48, 0.555], ["O", 0.4694, 0.5312, 0.9673], ["Be", 0.8226, 0.0324, 0.3997], ["O", 0.6601, 0.3477, 0.775], ["Be", 0.7124, 0.8059, 0.7067], ["Be", 0.3736, 0.476, 0.0365], ["Al", 0.3006, 0.2076, 0.4217], ["O", 0.675, 0.1614, 0.1151], ["Al", 0.5673, 0.678, 0.2408], ["O", 0.4721, 0.4411, 0.6315], ["O", 0.671, 0.6326, 0.9726], ["O", 0.1813, 0.6756, 0.9174], ["Be", 0.0475, 0.0398, 0.7484], ["O", 0.27, 0.8689, 0.925], ["O", 0.8979, 0.0937, 0.0229], ["O", 0.4953, 0.8226, 0.4835], ["O", 0.0751, 0.4418, 0.917], ["O", 0.8964, 0.0548, 0.5119], ["Be", 0.163, 0.1704, 0.8654], ["Be", 0.606, 0.0367, 0.424], ["Al", 0.5743, 0.2831, 0.3909], ["Al", 0.4043, 0.948, 0.5237], ["O", 0.5777, 0.1346, 0.3379], ["O", 0.804, 0.519, 0.8385], ["Be", 0.3653, 0.8843, 0.1796], ["Al", 0.869, 0.1489, 0.8803], ["O", 0.0733, 0.434, 0.4075], ["O", 0.3547, 0.6322, 0.5159], ["O", 0.7189, 0.1212, 0.8744], ["O", 0.2954, 0.3611, 0.0238], ["O", 0.9131, 0.6162, 0.5041], ["Be", 0.6934, 0.6137, 0.8414], ["Al", 0.3532, 0.5423, 0.6399], ["O", 0.6525, 0.3484, 0.5013], ["O", 0.0724, 0.0578, 0.1606], ["O", 0.076, 0.8094, 0.1233], ["O", 0.0448, 0.2165, 0.3302], ["Be", 0.4234, 0.3248, 0.5817], ["Al", 0.6227, 0.305, 0.1131], ["Al", 0.8786, 0.6145, 0.3513], ["Be", 0.5794, 0.9095, 0.1069], ["O", 0.0942, 0.0296, 0.8756], ["O", 0.1165, 0.012, 0.6344], ["O", 0.6735, 0.398, 0.006], ["Be", 0.6091, 0.5281, 0.0324], ["Be", 0.2196, 0.2909, 0.6486], ["O", 0.6325, 0.9052, 0.9728], ["O", 0.1282, 0.2596, 0.7591], ["Al", 0.7558, 0.8411, 0.2697], ["O", 0.8189, 0.7755, 0.1307], ["Be", 0.6263, 0.0218, 0.6347], ["O", 0.7243, 0.7814, 0.5724], ["O", 0.5275, 0.1053, 0.7837], ["Be", 0.2249, 0.9176, 0.6287], ["Be", 0.0093, 0.0955, 0.284], ["O", 0.1356, 0.6301, 0.5475], ["O", 0.5774, 0.7768, 0.1288], ["O", 0.2569, 0.8725, 0.4954], ["O", 0.9561, 0.6546, 0.9883], ["Be", 0.233, 0.6456, 0.4562], ["O", 0.5375, 0.0328, 0.5377], ["Al", 0.0886, 0.5783, 0.9839], ["O", 0.1032, 0.2105, 0.9869], ["Be", 0.4749, 0.5817, 0.8431], ["Al", 0.0114, 0.3613, 0.7897], ["O", 0.0801, 0.9781, 0.3676], ["O", 0.3533, 0.2361, 0.6581], ["Al", 0.6266, 0.9977, 0.8561], ["Be", 0.845, 0.0929, 0.6323], ["O", 0.2653, 0.2552, 0.2723], ["O", 0.6357, 0.348, 0.2623], ["O", 0.18, 0.2551, 0.5113], ["O", 0.7673, 0.7429, 0.8145], ["O", 0.7552, 0.5068, 0.6042], ["O", 0.988, 0.4363, 0.652], ["O", 0.467, 0.9773, 0.1516], ["O", 0.235, 0.4386, 0.6305], ["O", 0.2891, 0.1074, 0.8627], ["Al", 0.8617, 0.7625, 0.5121], ["Al", 0.1135, 0.9237, 0.2201], ["O", 0.6498, 0.9231, 0.7258], ["Al", 0.624, 0.4603, 0.6743], ["Al", 0.5432, 0.1058, 0.19], ["Al", 0.269, 0.7489, 0.8169], ["O", 0.657, 0.7438, 0.3451], ["Be", 0.4314, 0.7119, 0.4407], ["O", 0.3493, 0.9728, 0.6697]]}, "structure_after_r2scan": {"lattice_angstrom": [[11.6, 0.002, 0.081], [0.002, 11.571, 0.089], [0.081, 0.089, 11.096]], "sites_fractional": [["O", 0.8668, 0.7707, 0.3432], ["O", 0.7088, 0.9549, 0.1896], ["Be", 0.2197, 0.9873, 0.897], ["O", 0.7707, 0.5059, 0.3499], ["O", 0.1066, 0.3818, 0.169], ["Be", 0.7368, 0.454, 0.4769], ["O", 0.8677, 0.0753, 0.2902], ["Al", 0.1461, 0.3475, 0.0196], ["Al", 0.6444, 0.2014, 0.7534], ["O", 0.2619, 0.9223, 0.2476], ["O", 0.3373, 0.7533, 0.1264], ["Al", 0.8838, 0.6472, 0.851], ["Al", 0.0279, 0.9728, 0.5178], ["Be", 0.6796, 0.4718, 0.2583], ["O", 0.9767, 0.5992, 0.2214], ["O", 0.4744, 0.2422, 0.1359], ["Be", 0.2445, 0.9606, 0.3855], ["Be", 0.0348, 0.093, 0.0288], ["O", 0.376, 0.4793, 0.1778], ["Al", 0.3517, 0.3272, 0.1654], ["O", 0.4209, 0.2972, 0.448], ["O", 0.6121, 0.5535, 0.1798], ["Be", 0.7553, 0.3952, 0.876], ["O", 0.2134, 0.6062, 0.3287], ["Al", 0.2088, 0.7584, 0.0423], ["O", 0.5892, 0.5759, 0.7548], ["O", 0.436, 0.6794, 0.3148], ["O", 0.3301, 0.0606, 0.425], ["O", 0.9603, 0.6492, 0.7169], ["Al", 0.3766, 0.105, 0.7455], ["O", 0.8783, 0.3069, 0.8594], ["O", 0.3708, 0.6382, 0.7681], ["O", 0.984, 0.8305, 0.5575], ["Al", 0.0668, 0.7267, 0.638], ["O", 0.6976, 0.9744, 0.4546], ["O", 0.7177, 0.1348, 0.6319], ["Al", 0.7962, 0.074, 0.1503], ["Be", 0.6361, 0.8205, 0.4747], ["Al", 0.1057, 0.5188, 0.2524], ["Be", 0.0817, 0.296, 0.4268], ["O", 0.1797, 0.8006, 0.7039], ["Be", 0.132, 0.2694, 0.2406], ["O", 0.1793, 0.5852, 0.1095], ["Be", 0.8903, 0.5392, 0.6216], ["Al", 0.3246, 0.6218, 0.2194], ["O", 0.9185, 0.0908, 0.7527], ["Be", 0.9562, 0.7127, 0.1098], ["Al", 0.7067, 0.7698, 0.997], ["Al", 0.1065, 0.4772, 0.5547], ["O", 0.4673, 0.5281, 0.9632], ["Be", 0.8146, 0.0365, 0.4136], ["O", 0.6605, 0.3464, 0.7703], ["Be", 0.7236, 0.8147, 0.7132], ["Be", 0.3696, 0.4765, 0.0324], ["Al", 0.2981, 0.2067, 0.4228], ["O", 0.6708, 0.1577, 0.1191], ["Al", 0.5702, 0.681, 0.2474], ["O", 0.4648, 0.4374, 0.6379], ["O", 0.653, 0.6348, 0.9662], ["O", 0.189, 0.6711, 0.9095], ["Be", 0.042, 0.0389, 0.7579], ["O", 0.2672, 0.8654, 0.9266], ["O", 0.8933, 0.1001, 0.0263], ["O", 0.4969, 0.8297, 0.4931], ["O", 0.0791, 0.4395, 0.9121], ["O", 0.8991, 0.0517, 0.5195], ["Be", 0.1612, 0.1681, 0.8707], ["Be", 0.5895, 0.0505, 0.4349], ["Al", 0.5657, 0.29, 0.3924], ["Al", 0.4024, 0.9519, 0.5309], ["O", 0.5677, 0.1424, 0.3407], ["O", 0.8002, 0.5224, 0.8414], ["Be", 0.3686, 0.8824, 0.1764], ["Al", 0.8597, 0.1568, 0.8838], ["O", 0.0775, 0.4315, 0.405], ["O", 0.354, 0.6361, 0.5199], ["O", 0.7142, 0.1263, 0.8729], ["O", 0.2965, 0.362, 0.0178], ["O", 0.9155, 0.6137, 0.4959], ["Be", 0.687, 0.5975, 0.8403], ["Al", 0.3519, 0.5406, 0.6432], ["O", 0.6385, 0.3662, 0.502], ["O", 0.0623, 0.0493, 0.1584], ["O", 0.0809, 0.8038, 0.1238], ["O", 0.0455, 0.2156, 0.3273], ["Be", 0.4114, 0.3265, 0.587], ["Al", 0.6208, 0.3009, 0.1099], ["Al", 0.8826, 0.6093, 0.342], ["Be", 0.5958, 0.9098, 0.1115], ["O", 0.0887, 0.028, 0.8893], ["O", 0.1109, 0.0056, 0.6422], ["O", 0.6708, 0.4005, 0.0056], ["Be", 0.5992, 0.5295, 0.0329], ["Be", 0.2159, 0.286, 0.6518], ["O", 0.6326, 0.9085, 0.9703], ["O", 0.1242, 0.256, 0.762], ["Al", 0.7538, 0.8153, 0.2395], ["O", 0.8286, 0.7684, 0.1052], ["Be", 0.6482, 0.0152, 0.6059], ["O", 0.7328, 0.7785, 0.5784], ["O", 0.5216, 0.11, 0.7947], ["Be", 0.2206, 0.9163, 0.632], ["Be", 0.0062, 0.0946, 0.285], ["O", 0.1358, 0.6259, 0.5486], ["O", 0.6118, 0.7784, 0.1362], ["O", 0.2613, 0.8749, 0.4959], ["O", 0.9674, 0.6492, 0.9807], ["Be", 0.2354, 0.6439, 0.4584], ["O", 0.5241, 0.0466, 0.5537], ["Al", 0.0965, 0.5745, 0.9758], ["O", 0.1031, 0.21, 0.9939], ["Be", 0.4792, 0.5829, 0.8365], ["Al", 0.0103, 0.3584, 0.7909], ["O", 0.0837, 0.9775, 0.3693], ["O", 0.346, 0.2326, 0.6623], ["Al", 0.6246, 0.004, 0.852], ["Be", 0.846, 0.0985, 0.6369], ["O", 0.2636, 0.2516, 0.2688], ["O", 0.6327, 0.3489, 0.2604], ["O", 0.1774, 0.2534, 0.5128], ["O", 0.7752, 0.7575, 0.834], ["O", 0.7608, 0.5019, 0.6008], ["O", 0.9896, 0.4358, 0.6518], ["O", 0.478, 0.9699, 0.158], ["O", 0.236, 0.4364, 0.6313], ["O", 0.2823, 0.1032, 0.8698], ["Al", 0.8631, 0.7577, 0.5041], ["Al", 0.1138, 0.9212, 0.2178], ["O", 0.6607, 0.9307, 0.7204], ["Al", 0.6217, 0.4527, 0.6601], ["Al", 0.5359, 0.1071, 0.1905], ["Al", 0.2742, 0.7524, 0.812], ["O", 0.6568, 0.7502, 0.353], ["Be", 0.4308, 0.7218, 0.449], ["O", 0.3417, 0.9697, 0.68]]}, "run_times": ["r²SCAN and HSE06 on the channel in our DFT code, 2 runs (3 to 12 atoms): 8 to 30 s each on 16 vCPUs (AMD EPYC, Intel Xeon).", "melt, quench and vibrations of the glass with PET-MAD, 6 runs (135 atoms): 2,128 to 3,064 s each on 4 vCPUs (AMD EPYC).", "r²SCAN relaxation of the glass in our DFT code, 6 runs (135 atoms): 170 to 282 s each on 16 vCPUs (AMD EPYC, Intel Xeon).", "levels of the glass in our DFT code, once with HSE06 and twice with dielectric-dependent PBE0, 6 runs (135 atoms): 142 to 281 s each on 16 vCPUs (AMD EPYC, Intel Xeon).", "melt and quench of the film with PET-MAD, 16 runs (156 atoms): 2,187 to 2,995 s each on 4 vCPUs (AMD EPYC).", "relaxation of the sheet on the film with PET-MAD and D3, 16 runs (192 atoms): 535 to 878 s each on 4 vCPUs (AMD EPYC).", "r²SCAN+rVV10 relaxation of the stack in our DFT code, 16 runs (192 atoms): 55 to 105 s each on 16 vCPUs (AMD EPYC, Intel Xeon)."]}